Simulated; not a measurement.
{"formula": "C12H12Br2CdN4O6", "space_group": "Fdd2", "property": "effective masses", "method": {"name": "r²SCAN+rVV10 without spin–orbit coupling or phonons, as the bare bands' conductivity masses, averaged over each edge's carriers at 300 K", "program": "The DFT code and BoltzTraP2 26.3.1"}, "notes": ["A carrier's mass is the harmonic mean over directions.", "The distance to the next band is the least at one k-point, among the states within 0.1 eV of the edge.", "A density-of-states mass gives the effective density of states at 300 K, and can lie under the conductivity mass where a band isn't parabolic.", "Values are capped at 50 mₑ. A heavier mass is only rough, and the interpolation's noise can make it far too light.", "Coordinates of k are in the reciprocal axes of the conventional cell.", "The remaining notes are on the crystal's structure and ground state.", "The gap in r²SCAN+rVV10 is typically 20 to 30% too narrow, by our tests."], "caution": "Some of these results are doubtful; see the notes after them.", "structure": {"cell": {"a": 15.563, "b": 56.585, "c": 3.888}, "sites": [["Cd", "8a", 0, 0, 0.0011], ["C", "16b", 0.0083, 0.2164, 0.577], ["C", "16b", 0.0215, 0.1745, 0.6287], ["C", "16b", 0.0224, 0.3047, 0.198], ["C", "16b", 0.0961, 0.4039, 0.6043], ["C", "16b", 0.0985, 0.1746, 0.4406], ["C", "16b", 0.1246, 0.4465, 0.574], ["O", "16b", 0.0138, 0.1338, 0.6609], ["O", "16b", 0.0767, 0.3456, 0.4615], ["O", "16b", 0.1074, 0.2366, 0.2548], ["N", "16b", 0.0165, 0.3473, 0.2595], ["N", "16b", 0.0813, 0.2167, 0.386], ["H", "16b", 0.0225, 0.2666, 0.1172], ["H", "16b", 0.0385, 0.4098, 0.4702], ["H", "16b", 0.0813, 0.305, 0.3453], ["H", "16b", 0.0678, 0.4488, 0.4176], ["H", "16b", 0.1297, 0.3909, 0.4463], ["H", "16b", 0.0767, 0.3942, 0.8347], ["Br", "16b", 0.0475, 0.0315, 0.4992]], "relaxed_in": "r²SCAN+rVV10", "starting_structure": "a measured one from the Crystallography Open Database"}, "values": {"electron_mass_mₑ": 16, "electron_masses_by_direction_mₑ": {"along c": 7.4, "along a": 26, "along b": "over 50"}, "electron_density_of_states_mass_mₑ": 10, "effective_density_of_conduction_states_at_300_K_per_cm3": 8.1e+20, "conduction_bottom_at": "zone-boundary point k = (1, 0, 0)", "distance_to_the_next_conduction_band_eV": 0.0, "hole_mass_mₑ": 1.4, "hole_masses_by_direction_mₑ": {"along c": 0.46, "along a": 49, "along b": "over 50"}, "hole_density_of_states_mass_mₑ": 3.8, "effective_density_of_valence_states_at_300_K_per_cm3": 1.8e+20, "valence_top_at": "zone-boundary point k = (1, 0, 0)", "distance_to_the_next_valence_band_eV": 0.0}, "ground_state": {"method": "r²SCAN+rVV10", "program": "dft", "energy_above_hull_meV_per_atom": 473, "magnetic_order": "none"}, "notes_on_the_results": {"notes": ["Electrons, whose edge lies at the zone-boundary point k = (1, 0, 0): 7.43 mₑ along c, 25.8 along a and 93 along b, with a harmonic mean of 16.3. Their density-of-states mass, with all bands and valleys, is 10.1 mₑ. Two bands meet at the edge, to within 5 meV.", "Holes, whose edge lies at the zone-boundary point k = (1, 0, 0): 0.46 mₑ along c, 48.8 along a and over 100000 along b, with a harmonic mean of 1.36. Their density-of-states mass, with all bands and valleys, is 3.78 mₑ. Two bands meet at the edge, to within 5 meV."], "on_the_method": {"known_error": "We have no test on bands as narrow as its electrons', whose masses depend strongly on the functional, and whose real carriers often hop as small polarons, while in our tests the holes' masses of nine semiconductors were 13% off HSE06's."}}, "run_times": {"this_property": ["r²SCAN+rVV10 single point with band energies, 6 runs (74 atoms, 36 k-points): from 23 s (bands at 2 k-points) to 3.2 min (bands at 320 k-points) on 16 vCPUs (AMD EPYC), summing to 9.2 min.", "BoltzTraP2, band interpolation and Boltzmann transport (74 atoms, 10 bands, 225 irreducible k-points): 4 s on 4 vCPUs (Intel Xeon).", "Together these used 2.5 vCPU-hours."]}}